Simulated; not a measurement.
{"formula": "LiAgCoF6", "space_group": "C2/c", "property": "orbital make-up of the electronic states", "method": {"name": "r²SCAN+U (U = 2.3 eV on Co), with Löwdin's projections of the states", "program": "our DFT code", "known_error": "In our tests on eleven compounds of Cr to Ni, VASP's U, which acts on other orbitals than our DFT code's, gave the d states 1 to 9 points more of the valence edge, in one made the lowest empty state another band's, and moved the d states' centre up by up to 0.4 eV and the anion's p down by up to 0.6 in the five where those were compared, while another choice of orbitals often changes a share by 10 to 60% of itself."}, "notes": ["Our DFT code projects the states on free atoms' orbitals, made orthogonal by Löwdin's method, and our own script averages over energy, so counts and shares are approximate.", "A shell's centre is the mean energy of the middle 80% of its filled states, over all its element's atoms, and its marks are the means around their 10% and 90% points. Its count includes its share of the bonds, so a formally empty shell has one too.", "What a shell has below the lowest energy that is counted, as in the 2s bands of N, O and F, is left out, so its count can be short.", "Energies are from the valence-band top, and states are counted down to −12 eV. A shell may have gaps between its marks, so its centre is a mean and needn't be a level. Weight in a distant band can pull a mark far out, and the centre too.", "The U lowers the filled states of the shell that it acts on and raises the empty ones, so these figures depend on its size.", "The shares of the highest filled and the lowest empty state are means over any states that are degenerate with them. Those within 0.3 eV can differ, since a flatter band nearby can outweigh that state.", "The rest of the states lies in shells that aren't named, such as most elements' outer s, or in no orbital, as between the atoms. Most metals' empty p shells aren't projected on, so their neighbours' counts and shares take in part of that weight.", "The remaining notes are on the crystal's structure and ground state.", "r²SCAN+U can choose the wrong magnetic order, or give one to a crystal that really has none.", "With a U, an order of the d orbitals can distort a crystal far more than it really does."], "caution": "The crystal's structure or ground state is in some doubt; see the notes after the results.", "structure": {"cell": {"a": 5.051, "b": 8.842, "c": 9.571, "beta": 92.12}, "sites": [["Li", "4e", 0, 0.313, 0.25], ["Ag", "4a", 0, 0, 0], ["Co", "4e", 0, 0.6498, 0.25], ["F", "8f", 0.1603, 0.4869, 0.3596], ["F", "8f", 0.1864, 0.2117, 0.8596], ["F", "8f", 0.1915, 0.1511, 0.3676]], "relaxed_in": "r²SCAN+U (U = 2.3 eV on Co)", "starting_structure": "a calculated one from the Alexandria database"}, "values": {"filled_shells": {"Ag 4d": {"electrons_per_atom": 9.3, "centre_eV": -2.09, "lower_mark_eV": -4.6, "upper_mark_eV": -0.5}, "Co 3d": {"electrons_per_atom": 6.6, "centre_eV": -4.89, "lower_mark_eV": -7.0, "upper_mark_eV": -1.1}, "F 2p": {"electrons_per_atom": 5.7, "centre_eV": -3.0, "lower_mark_eV": -5.1, "upper_mark_eV": -1.2}}, "shares_within_0.3_eV_of_the_valence_band_top_percent": {"Ag 4d": 50, "F 2p": 40, "Co 3d": 7, "the rest": 3}, "shares_within_0.3_eV_of_the_conduction_band_bottom_percent": {"Ag 4d": 60, "F 2p": 35, "Co 3d": 2, "the rest": 3}, "shares_of_the_highest_filled_state_percent": {"Ag 4d": 49, "F 2p": 48, "Co 3d": 2, "the rest": 2}, "shares_of_the_lowest_empty_state_percent": {"Ag 4d": 64, "F 2p": 32, "Co 3d": 1, "the rest": 4}}, "ground_state": {"method": "r²SCAN+U", "program": "our DFT code", "energy_above_hull_meV_per_atom": 18, "magnetic_order": "antiferromagnetic"}, "notes_on_the_results": {"notes": ["The remaining notes are on the crystal's structure and ground state.", "The crystal's relaxation began in space group P-31c with 18 atoms in the primitive cell, and didn't keep that symmetry.", "The electrons with a U may settle in several states, and this is the lowest that a search found in this cell.", "The crystal has moments on Ag, which has no U, and in our tests on such compounds the gap in r²SCAN+U was typically a third of HSE06's."]}, "run_times": {"this_property": ["Our DFT code, r²SCAN+U single point with density of states (36 atoms, 45 k-points, 462-point k-mesh for the density of states, spin-polarised): 2.0 min on 16 vCPUs (Intel Xeon)."]}}